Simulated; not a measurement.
{"step": "CH2N* → HCN* + H*", "face": "tetragonal MoSi₂(110)", "about": "Part of a network of reactions for the thermal atomic layer deposition of MoSi2 on itself. The slab was cut from the crystal at rev-vdW-DF2's lattice (a = 3.215, c = 7.867 Å), and is 6.8 Å thick, with its lowest 50% of atoms held and Mo and Si outermost. In rev-vdW-DF2 its surface energy is 8% above that of the lowest face that was tried, (112), at chemical potentials midway between those of the film's equilibria with its two neighbouring solids. In rev-vdW-DF2's tests of this slab with Cl, CO and an adatom, a finer k-mesh than the energies' moved an energy of adsorption by up to 0.005 eV (0.2%), a wider cell (where the site was the same) by 0.007 eV (0.3%), and more held layers by 0.04 eV (2.1%), where the percentages are of those energies' mean size. The film is taken to be this form of the crystal, though it may grow in another, or be amorphous.", "method": "Plane-wave PAW DFT in our DFT code. rev-vdW-DF2 made the structures and vibrations, from starts that learned potentials proposed, and r²SCAN+rVV10, optB88-vdW and RPBE are single points on those structures. optB88-vdW is close kin to rev-vdW-DF2, so their agreement shows little, and RPBE has no dispersion, so it binds large fragments too weakly. A star marks what is adsorbed. Each fragment is alone in its cell on a clean face, where a film that grows is crowded and rough. Energies are electronic, with no zero-point energy unless they say so. The slab is Mo28Si56, with its lowest 42 atoms held, in a cell of 1.25 nm² by 22.5 Å, with a dipole correction. Its k-mesh is 2×2 shifted for structures and 3×3 for energies, which are extrapolated from a Gaussian smearing of 0.2 eV. Each energy had a search for lower electronic states. rev-vdW-DF2's also tested for a magnet, and the other methods have spin only where it found one. Wavenumbers are with the slab held still, so by the reduced mass the stretch of a bond to one of its atoms is too low, by up to about half where that atom is much the lighter. Reactants and products are each at their lowest found, and apart, from runs that aren't among those timed here. Atoms count as bonded within 1.22 times the sum of their covalent radii plus 0.1 Å, and hollows of different stacking aren't told apart.", "search": "The learned potential PET-MAD began 18 scans and 40 guesses with the bonds half made, and refined the lowest, which it also tried at 24 other places. Another learned potential climbed from 32 copies of the lowest tops. DFT tried 3 of the lowest paths, and a lower one may exist. Moves between sites and conformers are taken to be faster than the step. One calculator jumped between all these structures, which is the likely cause of any warning on its trajectory's energy.", "known_errors": ["Against 15 barriers of small molecules on Ru, Rh, Ir and NiAl, derived from measurements (three are those of functionals that match molecular beams, one of them RPBE), the mean absolute error was 0.41 eV (46% of the mean size) in rev-vdW-DF2, 0.50 (55%) in r²SCAN+rVV10, 0.35 (39%) in optB88-vdW and 0.16 (18%) in RPBE. On average rev-vdW-DF2 put the 7 from the gas 0.56 eV (77%) too low, the 5 splittings on the surface 0.29 eV (31%) too low and the 3 recombinations 0.28 eV (22%) too high. In rev-vdW-DF2, 29 differences between them of over 0.2 eV (0.87 on average) were 58% off, and 86% had the right sign. So rev-vdW-DF2 missed our pass mark (0.2 eV and 25%, with differences under 50% off and 85% right in sign). RPBE met it. Trends between faces are barely tested. No measured case had a halogen, a precursor or a large ligand, or was on Mo or a silicide.", "A random 162 steps were searched again on PET-MAD alone, about three times as hard and from another seed. In rev-vdW-DF2 its top was over 0.1 eV lower (about 14% of a typical barrier) in 24, and that much higher in 11. Only 10 of the lower ones were converged saddles that lead to the products, and those were at most 0.5 eV lower.", "As a test of the program alone, VASP made r²SCAN+rVV10 single points on the same structures for 1099 steps of smaller fragments without spin. Its barriers differed from our DFT code's by a mean 0.004 eV (0.6% of their mean size), and by at most 0.03."], "outcome": "The top is a saddle that was converged on DFT's forces, with a negative curvature along its mode. DFT relaxations from its two sides gave the structures before and after it. Those could stop at 0.05 eV/Å, so either may be a shelf and no true minimum.", "top_above_the_reactants_eV": {"rev-vdW-DF2": 1.03, "r²SCAN+rVV10": 1.05, "optB88-vdW": 1.09, "RPBE": 1.06, "range": "0.06 eV, 6% of their mean size (0.06 eV without RPBE)"}, "reaction_energy_eV": {"rev-vdW-DF2": 0.31, "r²SCAN+rVV10": 0.33, "optB88-vdW": 0.31, "RPBE": 0.35, "range": "0.04 eV, 12% of their mean size (0.02 eV without RPBE)", "signs": "agree"}, "rates": {"about": "By transition-state theory, at kT/h over the highest in free energy of the top and the two sides, with no tunnelling, diffusion or count of equivalent paths. Where two fragments meet, a constant is per site, and is to be multiplied by both coverages. The adsorbate's atoms vibrate harmonically on a rigid slab, with imaginary modes and those under 50 cm⁻¹ raised to that, which understates the entropy of what is loosely bound.", "°C": [200, 300, 400], "forward": {"rev-vdW-DF2_zero_point_change_to_the_top_eV": -0.15, "rev-vdW-DF2_prefactor_over_the_top_at_300_°C_per_s": "5.9e+12", "log10_rate_constant_per_s": {"rev-vdW-DF2": [3.3, 5.0, 6.2], "r²SCAN+rVV10": [3.2, 4.9, 6.1], "optB88-vdW": [2.7, 4.5, 5.8], "RPBE": [3.0, 4.8, 6.0], "range": [0.6, 0.5, 0.4], "range_without_RPBE": [0.6, 0.5, 0.4]}}, "backward": {"rev-vdW-DF2_zero_point_change_to_the_top_eV": 0.01, "rev-vdW-DF2_prefactor_over_the_top_at_300_°C_per_s": "4.2e+12", "log10_rate_constant_per_s": {"rev-vdW-DF2": [4.8, 6.2, 7.1], "r²SCAN+rVV10": [4.9, 6.2, 7.2], "optB88-vdW": [4.2, 5.7, 6.7], "RPBE": [5.0, 6.4, 7.3], "range": [0.8, 0.7, 0.6], "range_without_RPBE": [0.7, 0.5, 0.5]}}}, "in_rev-vdW-DF2": {"apart": {"CH2N*": "C to 1 Mo; N to 1 Mo and 2 Si", "HCN*": "C to 1 Mo and 1 Si; N to 1 Mo and 1 Si", "H*": "H to 1 Mo"}, "along_the_path": {"before": {"eV_against_the_top_on_the_structures_mesh": -0.16, "parting_C1–H3_Å": 1.19, "bonded": "C to 1 Mo and 1 Si; H to 1 Mo; N to 1 Mo and 1 Si"}, "top": {"eV_against_the_top_on_the_structures_mesh": 0.0, "parting_C1–H3_Å": 1.6, "bonded": "C to 1 Mo and 1 Si; H to 1 Mo; N to 1 Mo and 1 Si"}, "after": {"eV_against_the_top_on_the_structures_mesh": -0.5, "parting_C1–H3_Å": 2.72, "bonded": "C to 1 Mo and 1 Si; H to 1 Mo and 1 Si; N to 1 Mo and 1 Si"}}, "at_the_top": {"bonds_to_the_slab_Å": {"C1–Si(s)": [1.93], "C1–Mo(s)": [2.27], "H3–Mo(s)": [1.78], "N4–Si(s)": [1.79], "N4–Mo(s)": [2.18]}, "own_bonds_Å": {"C1–H2": 1.1, "C1–N4": 1.38}, "bader_charge_e": -1.83, "bader_charges_e": {"C1": -0.31, "H2": 0.07, "H3": -0.16, "N4": -1.43}, "work_function_eV": {"clean": 4.45, "with_it": 4.44}, "d_band_centre_of_the_bonded_atoms_when_clean_eV": -0.11, "largest_move_of_a_slab_atom_Å": 0.24, "wavenumbers_cm-1": "709i 323 334 432 484 569 632 998 1115 1145 1669 2958", "structure_Å": "C1 0.00 0.00 1.59; H2 -0.41 0.17 2.60; H3 -0.24 1.58 1.43; N4 1.36 -0.15 1.42; Si(s) -1.01 -0.75 0.13; Mo(s) 0.81 1.42 0.01; Si(s) 1.76 -1.27 0.08"}}, "run_times": ["a search for a fragment's poses with the learned potential PET-MAD (88 atoms): 191 s on 16 vCPUs (Intel Xeon).", "a search for a step's saddles with the learned potential PET-MAD (88 atoms): 1,238 s on 16 vCPUs (Intel Xeon).", "rev-vdW-DF2 search for a saddle and its ends in our DFT code, with the learned potential PET-MAD choosing the steps, 2 runs (88 atoms): 591 to 893 s each on 16 vCPUs (AMD EPYC, Intel Xeon).", "rev-vdW-DF2 relaxation of a slab in our DFT code (84 atoms): 23 s on 16 vCPUs (AMD EPYC).", "rev-vdW-DF2 single point on a slab in our DFT code, with a search for lower electronic states, 3 runs (84 to 88 atoms): 35 to 324 s each on 16 vCPUs (AMD EPYC, Intel Xeon).", "r²SCAN+rVV10 single point on a slab in our DFT code, with a search for lower electronic states, 2 runs (84 to 88 atoms): 208 to 251 s each on 16 vCPUs (Intel Xeon).", "optB88-vdW single point on a slab in our DFT code, with a search for lower electronic states, 2 runs (84 to 88 atoms): 63 to 93 s each on 16 vCPUs (Intel Xeon).", "RPBE single point on a slab in our DFT code, with a search for lower electronic states, 2 runs (84 to 88 atoms): 39 to 101 s each on 16 vCPUs (Intel Xeon).", "searches for saddles and their ends with a learned potential, and not DFT (88 atoms): 19 s on one shared H100.", "rev-vdW-DF2 force constants of an adsorbate by finite differences in our DFT code (88 atoms): 404 s on 16 vCPUs (AMD EPYC)."]}